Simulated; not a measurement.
{"formula": "SrFeGe", "space_group": "P4/nmm", "property": "magnetic ground state among collinear orders", "method": {"name": "r²SCAN", "program": "dft", "known_error": "On metals of V to Ni other than oxides and halides in our tests, it told rightly whether a magnet has a net moment or is an antiferromagnet in 82 of 96, made strong magnets' net moments 14% too large on average, and gave moments to 13 of 22 that have no magnetic order. Its competing phases and elements may have used any of our builds. Put on one zero, their energies agreed within 0.13 meV per atom in nine of ten, but about one magnetic run in fifty ended in another state."}, "notes": ["The moments are spins alone, and a site's is that within a sphere whose radius is about 0.4 of its atom's shortest bond.", "r²SCAN puts the magnetic metals Cr, Fe and Co too low in energy beside many of their compounds, so one that has been made can seem unstable, most of all where that element is among its competing phases.", "Plain r²SCAN's moments in the antiferromagnetic metals that we tested were about right where the measured ones are large, but 1 to 2 μB too high where those are about 2 μB or less. Plain r²SCAN also gives moments, small or large, to many metals that have no magnetic order."], "caution": "Some of these results are doubtful; see the notes after them.", "values": {"magnetic_order": "antiferromagnetic", "kind_of_order_is_decided_in_this_method": true, "net_moment_μB_per_formula_unit": 0.0, "site_moments_μB": {"Fe": [2.94, -2.94]}, "list_of_orders": [{"order": "the ground state's order (spins opposed in half of the Fe–Fe pairs at 3.05 Å, all at 4.32 Å and all at 7.32 Å)", "energy_meV_per_magnetic_atom": -233}, {"order": "spins opposed in half of the Fe–Fe pairs at 3.05 Å, all at 4.32 Å and none at 7.32 Å", "energy_meV_per_magnetic_atom": -231}, {"order": "spins opposed in half of the Fe–Fe pairs at 3.05 Å, half at 4.32 Å and all at 7.32 Å", "energy_meV_per_magnetic_atom": -100}, {"order": "spins opposed in all of the Fe–Fe pairs at 3.05 Å, none at 4.32 Å and all at 7.32 Å", "energy_meV_per_magnetic_atom": -82}, {"order": "parallel spins", "energy_meV_per_magnetic_atom": 0}]}, "structure": {"origin_choice": 2, "cell": {"a": 4.317, "c": 7.321}, "sites": [["Sr", "2c", 0.25, 0.25, 0.3234], ["Fe", "2a", 0.75, 0.25, 0], ["Ge", "2c", 0.25, 0.25, 0.8128]], "relaxed_in": "r²SCAN", "starting_structure": "a guess, made by putting other elements into a known structure and scaling its cell"}, "ground_state": {"method": "r²SCAN", "program": "dft", "energy_above_hull_meV_per_atom": 160}, "notes_on_the_results": {"notes": ["By their coarse meshes of k-points, the list's energies can be several meV off.", "Spins are opposed in half of the Fe–Fe pairs at 3.05 Å and in all at 4.32 Å. The spins form alternating (111) layers, 2.8 Å apart.", "This is the lowest state found from 21 collinear starts. The list's distances and energies, per Fe, are from rougher runs with fewer k-points, on one structure close to the final one. With the two compared states relaxed and with the full k-points, this state lies 167 meV per Fe below parallel spins. The list leaves out further states, from −74 up.", "In its magnetic order, a distortion strains the crystal by up to 1.4%, which is averaged out in the structure that is given."]}}